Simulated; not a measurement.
{"formula": "Sc3MgNi4", "space_group": "R-3m", "property": "orbital make-up of the electronic states", "method": {"name": "r²SCAN, with Löwdin's projections of the states", "program": "our DFT code", "known_error": "In our tests on 61 crystals, our DFT code and VASP agreed within 0.05 eV on a centre and 1 point on a share nine times in ten, but another choice of orbitals often changes a share by 10 to 60% of itself, and typically moves a centre by 0.1 eV, or by 0.3 for an early metal's d and 0.7 for a metal's p."}, "notes": ["Our DFT code projects the states on free atoms' orbitals, made orthogonal by Löwdin's method, and our own script averages over energy, so counts and shares are approximate.", "A shell's centre is the mean energy of the middle 80% of its filled states, over all its element's atoms, and its marks are the means around their 10% and 90% points. Its count includes its share of the bonds, so a formally empty shell has one too.", "Energies are from the Fermi level, and states are counted down to −12 eV, or −17 for Sc 3d. A shell may have gaps between its marks, so its centre is a mean and needn't be a level. Weight in a distant band can pull a mark far out, and the centre too.", "Densities of states are of both spins, and are converged to about 5%, except beside narrow peaks and in dips. Those at the Fermi level are averaged over about 0.1 eV, so beside a steep edge they take in its tail.", "The rest of the states lies in shells that aren't named, such as most elements' outer s, or in no orbital, as between the atoms. Most metals' empty p shells aren't projected on, so their neighbours' counts and shares take in part of that weight.", "The d shell of Sc is wide enough to take in part of the neighbours' states, so its weight in the filled states and at the Fermi level can be too high."], "values": {"filled_shells": {"Sc 3d": {"electrons_per_atom": 2.0, "centre_eV": -2.16, "lower_mark_eV": -3.7, "upper_mark_eV": -0.4}, "Ni 3d": {"electrons_per_atom": 8.9, "centre_eV": -1.98, "lower_mark_eV": -2.8, "upper_mark_eV": -1.2}}, "states_at_the_fermi_level_per_eV_per_atom": 0.63, "mean_states_per_eV_per_atom_in_ranges_from_the_fermi_level": {"−1.5 to 0 eV": 0.76, "−0.3 to 0 eV": 0.67, "0 to 0.3 eV": 0.62, "0 to 1.5 eV": 0.7}, "shares_at_the_fermi_level_percent": {"Ni 3d": 38, "Sc 3d": 34, "the rest": 29}, "states_at_the_fermi_level_per_eV_per_atom_of_its_element": {"Sc 3d": 0.56, "Ni 3d": 0.48}}, "structure": {"cell": {"a": 4.411, "c": 21.555}, "sites": [["Sc", "3a", 0, 0, 0], ["Sc", "6c", 0, 0, 0.2464], ["Mg", "3b", 0, 0, 0.5], ["Ni", "6c", 0, 0, 0.1225], ["Ni", "6c", 0, 0, 0.3734]], "relaxed_in": "r²SCAN", "starting_structure": "a calculated one from the Alexandria database"}, "ground_state": {"method": "r²SCAN", "program": "our DFT code", "energy_above_hull_meV_per_atom": 31, "magnetic_order": "none"}, "notes_on_the_results": {"notes": ["Within 1.5 eV of the Fermi level the density of states, per eV and atom and averaged over about 0.1 eV, is highest (2.62) at the lower end of that range. Within 1.5 eV of the Fermi level it is lowest (0.40) at −0.65 eV."]}, "run_times": {"this_property": ["Our DFT code, r²SCAN single point with density of states (8 atoms, 10×10×10 k-mesh, 18×18×18 k-mesh for the density of states): 30 s on 16 vCPUs (AMD EPYC)."]}}